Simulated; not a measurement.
{"formula": "Sr2Pd3O8", "space_group": "C2/m", "property": "lattice thermal conductivity", "of": {"temperature_K": 300}, "method": {"name": "the phonons' Boltzmann equation with three-phonon, four-phonon and isotope scattering, and wave-like tunnelling between branches, on forces from r²SCAN", "program": "The DFT code, phono3py 4.13 and FourPhonon 1.3, with our own scripts for the force constants", "known_error": "In our test of r²SCAN near 300 K on 44 crystals that are bonded in three dimensions, it lay typically 13% above single crystals' measured values and 50% above polycrystals', and one in ten was off by a factor of 2."}, "notes": ["The conductivity is a mean over directions, for the perfect lattice as it is at 0 K, whether or not that survives to this temperature.", "The force constants were fitted to the forces in 108 randomly displaced supercells, with Born charges found by perturbation theory with r²SCAN.", "The strongest bonds set the cubic forces' share, which says little of a loosely held atom.", "The carriers' medians are weighted by the heat that each mode carries, and that of the free path needn't be the product of the other two. These medians follow whichever modes still carry the heat, so more scattering can raise them.", "Branches are counted from the lowest at each wavevector.", "The phonons' mesh has 630 wavevectors, and a listed mode's share of the heat is that of all its equivalent wavevectors together. The modes nearest Γ also stand for the longer waves that the mesh misses, so their shares, and those of the lowest frequencies, depend on the mesh.", "Tunnelling between branches is in the conductivity, and is left out of the shares of the heat and of the medians.", "The grains' walls are taken to scatter every phonon. The values by axis within one grain include tunnelling.", "The crystal is taken as perfectly ordered, and any mixing of its elements on one kind of site, as in a solid solution, would usually lower the conductivity, and greatly if their masses differ widely.", "An element's sites are numbered in the order in which the structure lists them.", "Wavevectors q are in the reciprocal axes of the conventional cell.", "The remaining notes are on the crystal's structure and ground state.", "In our tests on compounds of Rh, Ir, Pd, Pt or Au with oxygen or a halogen, the gap in r²SCAN was typically 30 to 50% narrower than HSE06's, which may itself be too wide."], "values": {"conductivity_W_per_m_K": 12, "conductivity_by_axis_W_per_m_K": {"a": 9.3, "b": 14, "c": 14}, "isotopically_pure_conductivity_W_per_m_K": 13, "conductivity_in_100_nm_grains_W_per_m_K": 6.9, "conductivity_by_axis_within_one_100_nm_grain_W_per_m_K": {"a": 5.1, "b": 7.8, "c": 7.9}, "frequency_below_which_heat_is_carried_in_100_nm_grains_cm-1": {"50%": 85, "90%": 230}, "percent_of_heat_by_the_lowest_three_branches_in_100_nm_grains": 64, "lattice_thermal_diffusivity_mm2_per_s": 5.4, "isochoric_heat_capacity_MJ_per_m3_K": 2.3, "heat_carriers": {"median_free_path_nm": 75, "median_speed_km_per_s": 2.8, "median_lifetime_ps": 22, "percent_of_heat_capacity_that_carries_half_the_heat": 1.1}, "frequency_below_which_heat_is_carried_cm-1": {"50%": 61, "90%": 183}, "percent_of_heat_by_frequency_cm-1": {"0 to 50": 38, "50 to 100": 37, "100 to 150": 11, "150 to 200": 6, "200 to 250": 3, "250 to 300": 1, "over 300": 4}, "percent_of_heat_by_branch": {"1": 24, "2": 28, "3": 27, "4": 4, "5": 2, "6": 1, "7 to 39": 15}, "modes_that_carry_the_most_heat": [{"branch": 3, "at": "q = (0, 1/7, 0)", "equivalent_wavevectors": 2, "frequency_cm-1": 44, "speed_km_per_s": 5.5, "lifetime_ps": 70, "percent_of_heat": 2.7}, {"branch": 2, "at": "q = (0, 1/7, 0)", "equivalent_wavevectors": 2, "frequency_cm-1": 23, "speed_km_per_s": 2.9, "lifetime_ps": 200, "percent_of_heat": 2.2}, {"branch": 3, "at": "q = (1/5, 0, 0)", "equivalent_wavevectors": 2, "frequency_cm-1": 33, "speed_km_per_s": 5.3, "lifetime_ps": 84, "percent_of_heat": 2.1}, {"branch": 3, "at": "q = (1/5, 1/7, 0)", "equivalent_wavevectors": 4, "frequency_cm-1": 51, "speed_km_per_s": 5.2, "lifetime_ps": 40, "percent_of_heat": 2.1}, {"branch": 3, "at": "q = (0, 1/7, 1/9)", "equivalent_wavevectors": 4, "frequency_cm-1": 61, "speed_km_per_s": 5.5, "lifetime_ps": 33, "percent_of_heat": 2.0}, {"branch": 1, "at": "q = (0, 0, 1/9)", "equivalent_wavevectors": 2, "frequency_cm-1": 21, "speed_km_per_s": 2.9, "lifetime_ps": 210, "percent_of_heat": 1.9}, {"branch": 3, "at": "q = (1/5, 0, −1/9)", "equivalent_wavevectors": 2, "frequency_cm-1": 46, "speed_km_per_s": 5.7, "lifetime_ps": 55, "percent_of_heat": 1.9}, {"branch": 3, "at": "q = (0, 0, 1/9)", "equivalent_wavevectors": 2, "frequency_cm-1": 43, "speed_km_per_s": 5.6, "lifetime_ps": 52, "percent_of_heat": 1.8}], "heat_capacity_weighted_anharmonic_linewidth_percent_of_frequency": 0.78, "cubic_forces_at_classical_thermal_displacements_percent_of_harmonic": 14, "four_phonon_percent_of_heat_carrying_phonons_scattering": 3, "tunnelling_percent_of_conductivity": 1}, "structure": {"cell": {"a": 11.636, "b": 6.207, "c": 5.277, "beta": 109.78}, "sites": [["Sr", "4i", 0.2788, 0, 0.8339], ["Pd", "2a", 0, 0, 0], ["Pd", "4h", 0, 0.2527, 0.5], ["O", "4i", 0.0931, 0, 0.4021], ["O", "4i", 0.4009, 0, 0.5453], ["O", "8j", 0.1002, 0.2219, 0.8909]], "relaxed_in": "r²SCAN", "starting_structure": "a calculated one from the Alexandria database"}, "ground_state": {"method": "r²SCAN", "program": "dft", "energy_above_hull_meV_per_atom": 0, "magnetic_order": "none"}, "notes_on_the_results": {"notes": ["The conductivity would be 3% higher without four-phonon scattering, and unchanged in the relaxation-time approximation.", "Our own correction for the longest sound waves, which phono3py's mesh samples poorly, gives 13% of the conductivity.", "By the fitted force constants, the lowest optical mode at Γ is 135 cm⁻¹, moving the atoms mostly along b, with 63% of its kinetic energy on Sr and 28% on Pd (28% on Pd2); and the lowest mode of the waves that double the cell, at the zone-boundary point q = (1, 0, 0), is 58 cm⁻¹, moving the atoms mostly along b, with 71% of its kinetic energy on Pd (51% on Pd2 and 19% on Pd1) and 24% on O. A mode can be low because its atoms are heavy, so these shares needn't show which atom is held most loosely.", "A separate calculation of its harmonic spectrum, by frozen waves, found no imaginary mode at its own wavevectors."]}, "run_times": {"this_property": ["Drawing of randomly displaced supercells: 2 s on 4 vCPUs (AMD EPYC).", "r²SCAN single point, 102 runs: from 6 s (52 atoms, 2×2×2 k-mesh) to 59 s (65 atoms, 3×3×3 k-mesh) on 16 vCPUs, summing to 27 min.", "r²SCAN single point, 10 runs (39 atoms, 12 k-points): 12 to 13 s each on 4 vCPUs (AMD EPYC), summing to 2.1 min.", "r²SCAN DFPT permittivity and Born charges with their ground state (13 atoms, 135 k-points, further k-points of its own for the field's response): 27 s on 16 vCPUs (Intel Xeon).", "phono3py and FourPhonon, phonon Boltzmann transport with three-phonon scattering and randomly sampled four-phonon processes, after a fit of force constants to given forces (13 atoms, 630 three-phonon q-points): 5.7 min on 16 vCPUs (AMD EPYC).", "Together these used 9.0 vCPU-hours."]}}